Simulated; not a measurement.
{"formula": "Bi2CuSbSe5", "space_group": "Cmc2_1", "property": "refractive index and optical absorption", "method": {"name": "r²SCAN+rVV10 by independent particles, moved to HSE06's gap, without excitons, local fields, phonons or spin–orbit coupling", "program": "dft", "known_error": "In our test on PbTe, whose gap spin–orbit coupling nearly closes, this method falsely made it a solar cell of 28% efficiency."}, "notes": ["If p, d or f levels of Bi and Sb form a band edge, spin–orbit coupling mixes them, which can brighten a weak or forbidden transition, though not one that parity forbids, and can shrink the spread between polarisations.", "The onsets share the error of HSE06's gap. In our tests on 56 compounds of Tl, Pb or Bi, HSE06 without spin–orbit coupling missed the measured gap by 0.5 eV on average, and was usually too wide.", "The remaining notes are on the crystal's structure and ground state.", "The ground state's band edges weren't searched for again with spin–orbit coupling, so its gap with that may be too wide. The ground state's two gaps alone don't show whether spin–orbit coupling has inverted the bands.", "r²SCAN+rVV10 puts Cu's and Ag's filled d levels too high, so such a compound's gap is typically 0.6 to 1.1 eV too narrow, and can close.", "With spin–orbit coupling a gap in r²SCAN+rVV10 is usually too narrow, unless the bands are inverted, so it needn't be nearer the real one than the gap without."], "caution": "Some of these results are doubtful; see the notes after them.", "values": {"refractive_index_at_long_wavelengths": 4.22, "electronic_permittivity": 17.8, "refractive_index_at_589_nm": 4.93, "refractive_index_at_589_nm_by_polarisation": {"along a": 5.12, "along b": 5.06, "along c": 4.58}, "birefringence_at_long_wavelengths": 0.481, "birefringence_at_589_nm": 0.538, "abbe_number": null, "onset_of_direct_absorption_at_1_per_μm_eV": 0.79, "onset_above_band_gap_eV": 0.12, "onset_of_direct_absorption_at_10_per_μm_eV": 1.49, "direct_absorption_at_589_nm_per_μm": 43, "efficiency_of_an_ideal_solar_cell_0.5_μm_thick_by_direct_absorption_percent": 19.5}, "structure": {"cell": {"a": 4.045, "b": 17.986, "c": 12.804}, "sites": [["Bi", "4a", 0, 0.0877, 0], ["Bi", "4a", 0, 0.1144, 0.3955], ["Cu", "4a", 0, 0.4275, 0.2007], ["Sb", "4a", 0, 0.2262, 0.6425], ["Se", "4a", 0, 0.049, 0.5994], ["Se", "4a", 0, 0.2871, 0.9619], ["Se", "4a", 0, 0.3008, 0.2754], ["Se", "4a", 0, 0.3734, 0.658], ["Se", "4a", 0, 0.4882, 0.3681]], "relaxed_in": "r²SCAN+rVV10", "starting_structure": "a calculated one from the Alexandria database"}, "ground_state": {"method": "r²SCAN+rVV10", "program": "dft", "energy_above_hull_meV_per_atom": 47, "magnetic_order": "none"}, "notes_on_the_results": {"notes": ["Spin–orbit coupling takes much of HSE06's gap, so this spectrum, which lacks it, may be far from the real one.", "Every transition is moved up by 0.23 eV, which makes the least direct gap 0.66 eV, as in HSE06. That is also its band gap.", "The transition across r²SCAN+rVV10's least direct gap, at Γ, is weak: its Kane energy 2|p|²/m is 0.27 eV, as a mean over polarisations (0.00 along a, 0.00 along b and 0.82 along c). The first transition at that point whose mean Kane energy is 1 eV or more lies 0.83 eV higher.", "Some polarisation reaches 1 per μm at 0.74 eV, and at 1.13 eV all of them do, a spread of 0.39 eV. By axis, it is first reached at 0.79 eV along a, 1.13 eV along b and 0.74 eV along c.", "Up to 8 eV, the mean ε₂, smoothed by 0.1 eV, has a peak of 22 at 2.3 eV.", "Light of 589 nm lies above the direct gap, so the index there is the real part of a complex one, which we haven't tested and which can change fast with the wavelength. The mean index doesn't rise from 656 nm to 486, where it is 5.13 and 4.23, so it has no Abbe number.", "Sunlight (AM1.5G) offers 61.1 mA/cm² above the band gap of 0.66 eV, of which a film 500 nm thick on a mirror, with no reflection at its front, absorbs 54.8. With only the radiative loss of a perfect absorber with that gap, a film's efficiency would be 19.5%.", "Spin–orbit coupling, which is left out, narrows the least direct gap by 0.44 eV, and may move the onsets by as much. A solar cell's efficiency could be far from this one.", "Spin–orbit coupling may invert these bands, which would make this spectrum's edge false."]}, "run_times": {"this_property": ["HSE06 single point with band energies (18 atoms, 60 k-points, bands at 6 k-points): 73 s on 32 vCPUs (AMD EPYC).", "HSE06 single point (18 atoms, 60 k-points): 50 s on 32 vCPUs (AMD EPYC).", "r²SCAN+rVV10 single point with independent-particle optics (18 atoms, 80 k-points, 229 bands, k·p interpolation between the k-points): 67 s on 16 vCPUs (AMD EPYC).", "r²SCAN+rVV10 single point with independent-particle optics (18 atoms, 80 k-points, 1 k-point for the optics, 23 empty bands): 48 s on 16 vCPUs (Intel Xeon).", "Together these used 96 vCPU-minutes."]}}